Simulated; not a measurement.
{"formula": "Hf4MnCuP2", "space_group": "Pm", "property": "magnetic ground state among collinear orders", "method": {"name": "r²SCAN", "program": "dft", "known_error": "On metals of V to Ni other than oxides and halides in our tests, it told rightly whether a magnet has a net moment or is an antiferromagnet in 82 of 96, made strong magnets' net moments 14% too large on average, and gave moments to 13 of 22 that have no magnetic order. Its competing phases and elements may have used any of our builds. Put on one zero, their energies agreed within 0.13 meV per atom in nine of ten, but about one magnetic run in fifty ended in another state."}, "notes": ["The moments are spins alone, and a site's is that within a sphere whose radius is about 0.4 of its atom's shortest bond.", "A label such as Hf2 counts that element's sites, in the structure's order.", "The values with spin–orbit coupling rest on a further run, with no atom moved and the spins started along c. All the others leave it out.", "The polarisation is averaged over about 0.1 eV.", "Moments that are too large can reverse the polarisation's sign, as they do in iron.", "In our tests r²SCAN made most magnetic metals' net moments too large, a few by over half. A weak moment can be several times too large, and even a large one may not be real."], "caution": "Some of these results are doubtful; see the notes after them.", "values": {"magnetic_order": "ferromagnetic", "kind_of_order_is_decided_in_this_method": true, "net_moment_μB_per_formula_unit": 2.38, "magnetisation_T": 0.21, "site_moments_μB": {"Hf2": -0.09, "Hf3": -0.1, "Hf4": -0.1, "Mn": 2.66}, "spin_polarisation_at_fermi_level_percent": 16, "with_spin_orbit": {"sizes_of_spin_moments_μB": {"Mn": 2.65}, "net_spin_moment_μB_per_formula_unit": 2.38}, "without_it_on_the_same_k_points": {"sizes_of_spin_moments_μB": {"Mn": 2.66}, "net_spin_moment_μB_per_formula_unit": 2.38}, "list_of_orders": [{"order": "parallel spins", "energy_meV_per_magnetic_atom": 0}, {"order": "spins opposed in none of the Mn–Mn pairs at 3.60 Å, none at 5.24 Å and all at 7.51 Å", "energy_meV_per_magnetic_atom": 10.7}, {"order": "spins opposed in none of the Mn–Mn pairs at 3.60 Å, half at 5.24 Å and none at 7.51 Å", "energy_meV_per_magnetic_atom": 51}, {"order": "spins opposed in none of the Mn–Mn pairs at 3.60 Å, all at 5.24 Å and all at 7.51 Å", "energy_meV_per_magnetic_atom": 84}, {"order": "spins opposed in all of the Mn–Mn pairs at 3.60 Å, none at 5.24 Å and none at 7.51 Å", "energy_meV_per_magnetic_atom": 178}]}, "structure": {"cell": {"a": 5.237, "b": 3.597, "c": 7.509, "beta": 109.38}, "sites": [["Hf", "1a", 0, 0, 0], ["Hf", "1a", 0.4908, 0, 0.4917], ["Hf", "1b", 0.064, 0.5, 0.6446], ["Hf", "1b", 0.5579, 0.5, 0.1417], ["Mn", "1a", 0.914, 0, 0.3584], ["Cu", "1b", 0.6402, 0.5, 0.7822], ["P", "1a", 0.4183, 0, 0.8595], ["P", "1b", 0.1431, 0.5, 0.2784]], "relaxed_in": "r²SCAN", "starting_structure": "a calculated one from the Open Quantum Materials Database"}, "ground_state": {"method": "r²SCAN", "program": "dft", "energy_above_hull_meV_per_atom": 61}, "notes_on_the_results": {"notes": ["By their coarse meshes of k-points, the list's energies can be several meV off.", "This is the lowest state found from 16 collinear starts. The list's distances and energies, per Mn, are from rougher runs with fewer k-points, on the structure relaxed from parallel spins. With the two compared states relaxed and with the full k-points, the best other state lies 5.5 meV per Mn higher. The list leaves out further states, from +86 up."]}}